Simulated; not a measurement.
{"formula": "Ba6Fe8S15", "space_group": "I4/m", "property": "orbital make-up of the electronic states", "method": {"name": "r²SCAN, with Löwdin's projections of the states", "program": "our DFT code", "known_error": "In our tests on 61 crystals, our DFT code and VASP agreed within 0.05 eV on a centre and 1 point on a share nine times in ten, but another choice of orbitals often changes a share by 10 to 60% of itself, and typically moves a centre by 0.1 eV, or by 0.3 for an early metal's d and 0.7 for a metal's p."}, "notes": ["Our DFT code projects the states on free atoms' orbitals, made orthogonal by Löwdin's method, and our own script averages over energy, so counts and shares are approximate.", "A shell's centre is the mean energy of the middle 80% of its filled states, over all its element's atoms, and its marks are the means around their 10% and 90% points. Its count includes its share of the bonds, so a formally empty shell has one too.", "Energies are from the valence-band top, and states are counted down to −12 eV, or −17 for Ba 5p and S 3p. A shell may have gaps between its marks, so its centre is a mean and needn't be a level. Weight in a distant band can pull a mark far out, and the centre too.", "The shares of the highest filled and the lowest empty state are means over any states that are degenerate with them. Those within 0.3 eV can differ, since a flatter band nearby can outweigh that state.", "The rest of the states lies in shells that aren't named, such as most elements' outer s, or in no orbital, as between the atoms. Most metals' empty p shells aren't projected on, so their neighbours' counts and shares take in part of that weight.", "The empty d shell of Ba is projected on for the shares, and not for the counts.", "The d shell of Ba is wide enough to take in part of the neighbours' states, so its weight in the filled states can be too high.", "These states are calculated without spin–orbit coupling, which would split Ba 5p.", "The remaining notes are on the crystal's structure and ground state.", "r²SCAN's large moments can open a gap in a chalcogenide or pnictide of Fe, Co or Ni that is really a metal, as FeSe is, though a real gap may also be over twice as wide.", "r²SCAN can choose the wrong magnetic order, or give one to a crystal that really has none."], "values": {"filled_shells": {"Ba 5p": {"electrons_per_atom": 6.0, "centre_eV": -13.33, "lower_mark_eV": -14.1, "upper_mark_eV": -12.5}, "Fe 3d": {"electrons_per_atom": 6.3, "centre_eV": -3.8, "lower_mark_eV": -5.4, "upper_mark_eV": -1.1}, "S 3p": {"electrons_per_atom": 5.1, "centre_eV": -3.34, "lower_mark_eV": -5.5, "upper_mark_eV": -1.5}}, "shares_within_0.3_eV_of_the_valence_band_top_percent": {"Fe 3d": 62, "S 3p": 24, "Ba 5d": 7, "the rest": 7}, "shares_within_0.3_eV_of_the_conduction_band_bottom_percent": {"Fe 3d": 84, "S 3p": 8, "Ba 5d": 3, "the rest": 5}, "shares_of_the_highest_filled_state_percent": {"Fe 3d": 62, "S 3p": 26, "Ba 5d": 4, "the rest": 7}, "shares_of_the_lowest_empty_state_percent": {"Fe 3d": 84, "S 3p": 5, "Ba 5d": 5, "the rest": 6}}, "structure": {"cell": {"a": 11.55, "c": 10.15}, "sites": [["Ba", "4e", 0, 0, 0.3044], ["Ba", "8h", 0.1266, 0.2516, 0], ["Fe", "16i", 0.0636, 0.3452, 0.3703], ["S", "2a", 0, 0, 0], ["S", "4c", 0, 0.5, 0], ["S", "8h", 0.3065, 0.6105, 0], ["S", "16i", 0.078, 0.7233, 0.2304]], "relaxed_in": "r²SCAN", "starting_structure": "a measured one from the Crystallography Open Database"}, "ground_state": {"method": "r²SCAN", "program": "our DFT code", "energy_above_hull_meV_per_atom": 14, "magnetic_order": "antiferromagnetic"}, "notes_on_the_results": {"notes": ["The highest energy at which Ba 5p holds most of the states is −13.04 eV, with no empty range between that and the next filled states."]}, "run_times": {"this_property": ["Our DFT code, r²SCAN single point with density of states, 2 runs (58 atoms, 3×3×3 k-mesh, 150-point k-mesh for the density of states, spin-polarised): 6.0 to 9.7 min each on 16 vCPUs (AMD EPYC).", "Of these, the runs added for the analysis of the shells (methods run: r²SCAN) used 95 vCPU-minutes.", "Of these, the runs added for the analysis of the band edges (methods run: r²SCAN) used 2.6 vCPU-hours.", "A calculation may also rest on runs that weren't added for it."]}}